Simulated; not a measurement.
{"material": "amorphous SiO₂/largely crystalline HfO₂ with an oxide layer of 75% Sc and 25% Mo", "family": "dipole layers between amorphous silica and largely crystalline hafnia", "design": {"dopant": "Sc", "codopant": "Mo", "share": 25}, "added_cations_1e14_per_cm2": {"Mo": 1.81, "Sc": 5.44}, "method": "Learned potentials made this structure. NEP89 quenched the two films, and PET-MAD relaxed them, and then, with every mass set to 25 u, melted the middle of the stack at 5000 K, held it at 3200 K for 4.5 ps, cooled it to 1400 K in 9 ps and then to 100 K, and relaxed it. r²SCAN at 500 eV (PAW, Γ point, dipole correction) then relaxed it for up to 12 steps, towards 0.12 eV/Å. Atoms tagged 0 stayed where the potentials put them, and those tagged 2 moved as one body. The undoped stacks' and crystalline oxides' values were calculated beforehand in the DFT code, with the same PAW files. A threshold shift is the vacuum step of a blank, which is the same stack with a layer of HfO₂, less this stack's.", "check_against_measurements": "This method missed its check: for six elements, differences between mean shifts were 0.32 V off, where 0.25 was allowed and predicting no change gives 0.44. That supports a large change's direction, and not its size. The other quantities are unchecked. No measured shift was compared for Mo. Measured with Sc alone, in other stacks: −0.05 V for a whole film of its oxide, with fixed charge taken out (Adachi et al., ECS Transactions 11(4), 157, 2007).", "limits": "There is no silicon channel, gate metal or fixed charge, and the layer was put at the interface by hand. The potentials have no explicit long-range electrostatics. PET-MAD's energies favour large dipoles more than r²SCAN's do, so it probably exaggerates differences between layers. The slab's free faces can set its gap. The melt's height is fixed by an assumed volume for each oxide, which the added thickness mostly repeats.", "note": "This is one small glass. Its step scatters from glass to glass by 0.6 to 1.2 V, depending on the layer, so only the mean of many is a prediction. A state's shares are as the DFT code divides it among the atoms, and another division would give other shares.", "zero_of_the_shifts": "The blank only adds HfO₂ to HfO₂, which should shift nothing, yet its vacuum step lies 0.26 ± 0.05 V from that of the stack with no layer, for an unknown cause. So the zero of these shifts is unsure by about that much, and those from the blank were mostly more negative than the measured ones. This layer's mean shift is negative from the blank and positive from the stack with no layer, so the calculation doesn't show which way it moves a threshold.", "threshold_shift_of_all_cells_V": {"mean": -0.052, "standard_error": 0.078, "cells": 125, "mean_from_the_stack_with_no_layer": 0.204}, "r2SCAN": {"vacuum_step_hafnia_less_silica_eV": -0.826, "slab_gap_eV": 2.774, "highest_filled_state_shares": {"O": 0.96, "Si": 0.0, "Hf": 0.04, "Sc": 0.0, "Mo": 0.0}, "lowest_empty_state_shares": {"O": 0.4, "Si": 0.0, "Hf": 0.04, "Sc": 0.01, "Mo": 0.54}, "threshold_shift_V": -1.101, "largest_force_left_eV_per_angstrom": 1.001, "dopants": {"Mo": {"effective_coordination_number": 4.3, "oxygen_bond_angstrom": 1.811, "share_of_its_oxygens_on_Si": 0.0, "share_of_its_oxygens_on_Hf": 0.7}, "Sc": {"effective_coordination_number": 4.89, "oxygen_bond_angstrom": 2.061, "share_of_its_oxygens_on_Si": 0.39, "share_of_its_oxygens_on_Hf": 0.48}}, "Si_O_Si_bridges": 43, "oxygens_on_one_Si": 11, "O_O_bonds": 0}, "structure_from_the_learned_potentials": {"cell_angstrom": [10.5, 10.5, 29.0], "elements": "O O O O Si O O Si Si Si O O Si O O O O Si Si O O O O O Si Si O Si O O O O O Si Si Si O Si Si Si Si O O O O O O Si O O O O O O O O O O Si Si Si O O Si O O Si O O O Si O O O O O Hf O O Hf O O O O Hf O O O O O O O Hf O Hf O Hf O O Hf O O Hf Hf Hf Hf O Hf Hf O O Hf O O Hf O O O O O O Hf Hf O Hf O O O O O Hf Hf Hf O O Hf O Hf O O Hf O O O O Sc Sc O O Sc O O Mo O O O O O Mo Sc O O O Sc Sc O O", "tags": "10110100000110001001000101100101011111111000110110010101111011101001000121111222212212211111221112221112111221121212212121112112121222221221122211111111111111111111111", "positions_angstrom": [[1.624, 6.779, 10.784], [8.428, 9.501, 7.404], [1.261, 2.524, 9.588], [0.53, 6.551, 13.297], [6.46, 1.243, 5.927], [8.684, 5.253, 12.779], [7.334, 5.438, 5.644], [0.918, 10.482, 6.442], [5.293, 10.36, 8.172], [8.407, 6.592, 6.103], [3.147, 2.494, 6.01], [7.669, 6.112, 15.075], [7.617, 8.838, 11.294], [2.041, 4.934, 5.981], [6.105, 4.55, 7.894], [6.341, 0.931, 7.52], [5.115, 10.332, 9.76], [0.314, 2.493, 8.254], [7.405, 8.448, 8.099], [1.811, 9.8, 9.982], [0.814, 1.424, 7.164], [8.409, 8.034, 5.272], [5.873, 8.886, 7.711], [4.779, 5.151, 10.21], [0.693, 5.272, 6.848], [5.055, 10.107, 11.347], [5.61, 1.056, 11.936], [3.574, 0.929, 6.056], [9.287, 2.164, 8.647], [5.169, 2.679, 9.664], [3.861, 0.274, 7.531], [3.59, 9.87, 11.915], [2.281, 0.068, 5.544], [0.438, 9.49, 9.178], [1.595, 7.36, 12.34], [8.657, 5.985, 11.338], [5.664, 5.759, 17.706], [0.542, 6.6, 9.583], [9.062, 1.421, 10.061], [7.044, 5.748, 16.638], [2.027, 10.104, 11.551], [7.872, 6.982, 7.595], [10.147, 10.115, 5.493], [5.003, 0.852, 5.258], [6.025, 8.876, 11.792], [10.317, 8.034, 9.444], [0.218, 3.897, 7.513], [6.145, 2.22, 10.885], [1.626, 1.12, 11.876], [9.927, 5.966, 6.077], [1.153, 6.205, 8.076], [7.218, 5.764, 10.624], [7.592, 0.254, 5.267], [1.204, 8.957, 12.363], [3.555, 4.084, 8.021], [7.479, 1.591, 10.278], [3.041, 7.086, 12.956], [6.344, 3.59, 11.76], [0.962, 2.472, 11.217], [6.264, 4.364, 6.262], [5.91, 5.156, 11.369], [9.806, 10.498, 9.76], [9.828, 5.693, 10.252], [4.898, 4.13, 8.935], [9.83, 2.225, 11.248], [6.743, 2.852, 5.813], [3.355, 4.049, 6.396], [1.49, 3.73, 12.034], [0.94, 9.397, 7.646], [4.732, 4.597, 5.707], [8.635, 9.6, 5.795], [7.554, 8.627, 9.702], [4.54, 9.38, 21.927], [8.283, 7.621, 20.068], [7.428, 7.304, 17.25], [6.426, 4.298, 15.866], [4.463, 4.086, 18.424], [7.309, 0.634, 23.687], [2.011, 9.378, 21.721], [0.769, 2.38, 23.309], [7.308, 7.636, 23.698], [8.066, 5.075, 17.768], [7.308, 4.129, 23.693], [4.865, 4.134, 23.735], [7.72, 0.486, 13.761], [4.865, 7.628, 23.738], [4.544, 2.382, 21.922], [2.054, 7.562, 16.699], [5.077, 7.813, 15.92], [8.331, 2.27, 18.055], [3.214, 4.079, 20.072], [0.743, 7.533, 19.394], [6.014, 2.381, 23.316], [9.787, 9.38, 21.93], [9.682, 4.029, 18.464], [6.807, 0.46, 15.625], [1.784, 2.365, 19.614], [4.867, 0.633, 23.738], [7.26, 5.889, 21.738], [6.012, 9.38, 23.319], [3.27, 5.795, 18.177], [1.252, 3.029, 14.801], [7.106, 9.338, 19.556], [0.764, 5.881, 23.312], [7.104, 5.984, 19.536], [9.675, 0.598, 18.388], [8.476, 0.527, 20.074], [3.426, 7.63, 22.207], [6.008, 5.881, 23.319], [0.692, 4.16, 19.873], [3.177, 0.65, 20.1], [8.673, 7.632, 22.22], [8.162, 9.778, 17.828], [7.258, 9.382, 21.734], [4.383, 7.645, 18.084], [4.543, 5.883, 21.919], [10.121, 4.134, 23.74], [3.206, 9.46, 18.153], [2.062, 7.634, 23.685], [3.159, 7.635, 20.029], [9.789, 5.884, 21.926], [6.872, 8.952, 16.283], [1.811, 9.322, 19.61], [10.416, 0.741, 16.309], [3.429, 4.132, 22.204], [3.208, 2.361, 18.157], [0.688, 0.558, 19.779], [2.015, 2.383, 21.721], [0.336, 5.705, 17.828], [2.062, 4.128, 23.678], [4.442, 0.645, 18.511], [3.431, 0.631, 22.204], [8.677, 4.133, 22.219], [10.122, 0.632, 23.738], [9.791, 2.384, 21.926], [0.767, 9.378, 23.311], [5.639, 9.489, 17.893], [8.679, 0.632, 22.216], [2.062, 0.629, 23.675], [8.491, 4.196, 20.082], [1.852, 5.837, 19.623], [2.013, 5.887, 21.725], [10.12, 7.629, 23.742], [7.264, 2.386, 21.732], [7.218, 2.416, 14.106], [7.057, 2.403, 16.342], [4.369, 6.597, 14.3], [9.601, 1.216, 13.823], [9.136, 3.267, 15.791], [9.018, 7.186, 14.07], [0.362, 9.328, 17.926], [5.915, 4.191, 19.757], [10.319, 2.093, 15.215], [7.939, 8.961, 14.463], [5.657, 2.321, 17.836], [5.695, 5.712, 12.869], [0.344, 2.411, 18.123], [5.777, 7.592, 19.566], [0.465, 7.558, 17.311], [7.13, 4.385, 13.904], [9.951, 7.555, 15.868], [5.899, 0.596, 19.853], [8.188, 10.182, 11.943], [1.76, 4.756, 13.706], [7.016, 2.36, 19.671], [3.36, 5.048, 14.703], [8.529, 7.584, 11.89]]}, "structure_after_r2SCAN": {"cell_angstrom": [10.5, 10.5, 29.0], "elements": "O O O O Si O O Si Si Si O O Si O O O O Si Si O O O O O Si Si O Si O O O O O Si Si Si O Si Si Si Si O O O O O O Si O O O O O O O O O O Si Si Si O O Si O O Si O O O Si O O O O O Hf O O Hf O O O O Hf O O O O O O O Hf O Hf O Hf O O Hf O O Hf Hf Hf Hf O Hf Hf O O Hf O O Hf O O O O O O Hf Hf O Hf O O O O O Hf Hf Hf O O Hf O Hf O O Hf O O O O Sc Sc O O Sc O O Mo O O O O O Mo Sc O O O Sc Sc O O", "tags": "10110100000110001001000101100101011111111000110110010101111011101001000121111222212212211111221112221112111221121212212121112112121222221221122211111111111111111111111", "positions_angstrom": [[1.709, 6.673, 10.714], [8.428, 9.501, 7.404], [1.279, 2.465, 9.564], [0.728, 6.288, 13.2], [6.46, 1.243, 5.927], [8.841, 4.956, 12.514], [7.334, 5.438, 5.644], [0.918, 10.482, 6.442], [5.293, 10.36, 8.172], [8.407, 6.592, 6.103], [3.147, 2.494, 6.01], [7.862, 5.613, 14.82], [7.743, 8.733, 11.301], [2.041, 4.934, 5.981], [6.105, 4.55, 7.894], [6.341, 0.931, 7.52], [5.12, 10.256, 9.747], [0.314, 2.493, 8.254], [7.405, 8.448, 8.099], [1.885, 9.645, 9.962], [0.814, 1.424, 7.164], [8.409, 8.034, 5.272], [5.873, 8.886, 7.711], [4.788, 5.092, 10.244], [0.693, 5.272, 6.848], [5.119, 10.038, 11.344], [5.483, 1.047, 11.847], [3.574, 0.929, 6.056], [9.287, 2.164, 8.647], [5.245, 2.654, 9.586], [3.861, 0.274, 7.531], [3.666, 9.678, 11.899], [2.281, 0.068, 5.544], [0.484, 9.435, 9.184], [1.743, 7.186, 12.28], [8.707, 5.782, 11.139], [5.893, 5.171, 17.361], [0.585, 6.56, 9.56], [9.094, 1.36, 10.035], [7.281, 5.204, 16.337], [2.112, 9.933, 11.531], [7.872, 6.982, 7.595], [10.147, 10.115, 5.493], [5.003, 0.852, 5.258], [6.162, 8.863, 11.789], [10.349, 7.991, 9.476], [0.218, 3.897, 7.513], [6.159, 2.093, 10.816], [1.701, 0.957, 11.79], [9.927, 5.966, 6.077], [1.153, 6.205, 8.076], [7.29, 5.526, 10.411], [7.592, 0.254, 5.267], [1.3, 8.778, 12.361], [3.555, 4.084, 8.021], [7.506, 1.392, 10.3], [3.204, 6.934, 12.831], [6.419, 3.444, 11.718], [1.011, 2.322, 11.195], [6.264, 4.364, 6.262], [6.024, 5.025, 11.292], [9.873, 10.471, 9.711], [9.904, 5.567, 10.086], [4.898, 4.13, 8.935], [9.875, 2.12, 11.239], [6.743, 2.852, 5.813], [3.355, 4.049, 6.396], [1.572, 3.55, 12.024], [0.94, 9.397, 7.646], [4.732, 4.597, 5.707], [8.635, 9.6, 5.795], [7.606, 8.614, 9.694], [4.875, 8.738, 21.529], [8.634, 6.989, 19.693], [7.59, 6.738, 17.023], [6.733, 3.713, 15.592], [4.773, 3.476, 18.045], [7.644, -0.009, 23.289], [2.346, 8.736, 21.323], [1.104, 1.738, 22.911], [7.643, 6.994, 23.3], [8.331, 4.529, 17.456], [7.643, 3.487, 23.295], [5.2, 3.492, 23.337], [8.6, 0.07, 13.944], [5.2, 6.986, 23.34], [4.879, 1.74, 21.524], [2.28, 6.909, 16.16], [5.342, 7.386, 15.668], [8.674, 1.688, 17.74], [3.51, 3.447, 19.672], [1.087, 6.948, 18.988], [6.348, 1.738, 22.918], [10.122, 8.737, 21.532], [9.947, 3.429, 18.009], [7.139, -0.069, 15.431], [2.124, 1.721, 19.188], [5.201, -0.01, 23.34], [7.594, 5.247, 21.34], [6.347, 8.738, 22.921], [3.529, 5.182, 17.806], [1.819, 2.762, 14.887], [7.427, 8.707, 19.228], [1.098, 5.238, 22.914], [7.422, 5.389, 19.199], [9.92, -0.071, 17.907], [8.803, -0.117, 19.666], [3.76, 6.988, 21.809], [6.343, 5.239, 22.921], [0.992, 3.414, 19.372], [3.488, 0.021, 19.699], [9.007, 6.99, 21.822], [8.494, 9.074, 17.501], [7.593, 8.74, 21.336], [4.707, 7.032, 17.817], [4.877, 5.24, 21.521], [10.456, 3.492, 23.342], [3.529, 8.848, 17.759], [2.397, 6.991, 23.287], [3.473, 7.024, 19.625], [10.123, 5.242, 21.528], [7.16, 8.397, 15.985], [2.135, 8.749, 19.2], [10.084, 0.116, 15.775], [3.763, 3.489, 21.806], [3.527, 1.732, 17.744], [0.992, 0.019, 19.259], [2.35, 1.741, 21.323], [0.662, 5.092, 17.511], [2.397, 3.485, 23.28], [4.805, 0.031, 18.152], [3.765, -0.012, 21.806], [9.011, 3.49, 21.821], [10.456, -0.01, 23.34], [10.126, 1.742, 21.528], [1.102, 8.736, 22.913], [5.976, 8.883, 17.649], [9.014, -0.01, 21.818], [2.396, -0.014, 23.277], [8.817, 3.572, 19.691], [2.119, 5.184, 19.218], [2.347, 5.245, 21.327], [10.454, 6.986, 23.344], [7.599, 1.744, 21.334], [7.805, 1.93, 13.953], [7.419, 1.867, 16.064], [4.594, 6.373, 14.075], [10.345, 1.285, 13.773], [9.626, 3.106, 15.702], [9.242, 6.695, 13.832], [0.737, 8.762, 17.482], [6.212, 3.586, 19.384], [10.873, 1.893, 15.367], [8.385, 8.456, 14.322], [5.992, 1.721, 17.525], [5.97, 5.628, 12.758], [0.722, 1.801, 17.333], [6.085, 6.967, 19.313], [0.777, 6.952, 16.955], [7.412, 3.898, 13.66], [10.086, 6.87, 15.694], [6.209, 0.004, 19.533], [8.459, 9.967, 12.033], [1.997, 4.502, 13.692], [7.326, 1.763, 19.324], [3.691, 4.753, 14.44], [8.558, 7.344, 11.753]]}, "run_times": ["melt and quench of 2 cells with the learned potential PET-MAD, 64 runs (167 atoms): 2,486 to 5,265 s each on 4 vCPUs (AMD EPYC, Intel Xeon).", "r²SCAN relaxation, 127 runs (167 atoms): 100 to 968 s each on 16 vCPUs (AMD EPYC, Intel Xeon).", "HSE06 single point, 4 runs (167 atoms): 435 to 449 s each on 16 vCPUs (AMD EPYC)."]}